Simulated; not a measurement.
{"formula": "Ba3Ti2VO9", "space_group": "C2/m", "property": "lattice thermal conductivity", "of": {"temperature_K": 300}, "method": {"name": "harmonic phonons by finite displacements in r²SCAN+U", "program": "Our DFT code for the forces and phonopy 4.13 for the interpolation, with our own scripts for the force constants and sums", "known_error": "In our tests of r²SCAN, 11 of 136 crystals with a measured structure had an imaginary mode, and in 7 crystals whose lowest mode was at 20i to 73i cm⁻¹, VASP's lay within 9 cm⁻¹ of it."}, "notes": ["Its magnetic state has less symmetry than its space group, as has any distortion that comes with it, which can split modes, and where it makes two kinds of one named point, the softer is listed.", "The remaining notes are on the crystal's structure and ground state.", "r²SCAN+U can choose the wrong magnetic order, or give one to a crystal that really has none.", "A U can give moments to a compound with one d electron that really has none, as it does the metal SrVO₃, and VO₂, whose ions really pair.", "With a U, an order of the d orbitals can distort a crystal far more than it really does."], "caution": "Some of these results are doubtful; see the notes after them.", "structure": {"cell": {"a": 9.744, "b": 5.663, "c": 6.913, "beta": 90.57}, "sites": [["Ba", "2a", 0, 0, 0], ["Ba", "4i", 0.3329, 0, 0.3345], ["Ti", "4i", 0.3378, 0, 0.8335], ["V", "2c", 0, 0, 0.5], ["O", "2b", 0, 0.5, 0], ["O", "4e", 0.25, 0.25, 0], ["O", "4i", 0.1544, 0, 0.6586], ["O", "8j", 0.0875, 0.2549, 0.3312]], "relaxed_in": "r²SCAN+U (U = 1.4 eV on Ti and 1 eV on V)", "starting_structure": "a calculated one from the Alexandria database"}, "values": {"conductivity_W_per_m_K": null}, "ground_state": {"method": "r²SCAN+U", "program": "our DFT code", "energy_above_hull_meV_per_atom": 29, "magnetic_order": "antiferromagnetic"}, "notes_on_the_results": {"notes": ["No conductivity was calculated, since the Boltzmann equation needs every phonon to be real.", "There are imaginary modes at 7 of the 8 wavevectors that were calculated. The lowest calculated mode is 113i cm⁻¹ at Γ. It has 55% of its kinetic energy on O, 32% on Ti and 13% on V. O moves furthest. So the crystal would distort at 0 K, unless zero-point motion prevents it. Heat can make such a structure stable, which harmonic phonons can't show.", "Its d or f orbitals are ordered, and how its modes split depends on which of their states the search found.", "The remaining notes are on the crystal's structure and ground state.", "The crystal's relaxation began in space group P-3m1 with 15 atoms in the primitive cell, and didn't keep that symmetry.", "The lowest calculated mixture of competing phases rests on the fitted energy of V, with which that metal's compounds are usually off by 0.1 eV for each of its atoms, and seldom by over 0.3. Alloys and other metal-rich compounds of V are left out in r²SCAN+U, and one of them might lower the mixture."]}, "run_times": {"this_property": ["Our DFT code, r²SCAN+U single point, 232 runs (spin-polarised): from 41 s (30 atoms, 96 k-points) to 3.8 min (60 atoms, 48 k-points) on 16 vCPUs, summing to 7.4 h.", "Our DFT code, PBEsol+U single point, 3 runs (30 atoms, spin-polarised): from 10 s (24 k-points) to 50 s (144 k-points) on 16 vCPUs, summing to 74 s.", "Our DFT code, PBEsol+U search for the lowest filling of the orbitals (30 atoms, 8 k-points, spin-polarised, light settings): 36 s on 4 vCPUs (AMD EPYC).", "Our DFT code, PBEsol+U relaxation, 2 runs (30 atoms, spin-polarised): 29 s (120 k-points, 2 steps) and 53 s (60 k-points, 8 steps) on 16 vCPUs (AMD EPYC).", "Our DFT code, PBEsol+U single point with band energies, 3 runs (30 atoms, 120 k-points, spin-polarised): from 22 s (bands at 15 k-points) to 62 s (bands at 217 k-points) on 16 vCPUs (AMD EPYC), summing to 2.0 min.", "Our DFT code, PBEsol+U DFPT permittivity and Born charges with their ground state (30 atoms, 120 k-points, further k-points of its own for the field's response, spin-polarised): 5.0 min on 16 vCPUs (AMD EPYC).", "phonopy, phonon spectrum and thermal properties from given force constants (15 atoms): 21 s on 4 vCPUs (Intel Xeon).", "phonopy, phonon density of states from given force constants (15 atoms): 8 s on 4 vCPUs (Intel Xeon).", "Together these used 121 vCPU-hours."]}}